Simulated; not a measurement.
{"formula": "Ba2SrV2O8", "space_group": "R3m", "property": "point defect", "of": {"defect": "Ba vacancy", "site": ["Ba", "3a", 0, 0, 0]}, "method": {"name": "r²SCAN supercell at one k-point, searched from several starting structures in PBEsol, corrected for its size, and set against HSE06's band edges", "program": "VASP 6.6.1, with our DFT code for the band edges and the permittivity, and pydefect 0.10.1 for the correction"}, "notes": ["The remaining notes are on the crystal's structure and ground state.", "In our tests on thirteen oxides of pentavalent V, the gap in r²SCAN was from 13% narrower than the measured one to 30% wider, and more often wider."], "caution": "Some of these results are doubtful; see the notes after them.", "structure": {"cell": {"a": 5.728, "c": 20.931}, "sites": [["Ba", "3a", 0, 0, 0], ["Ba", "3a", 0, 0, 0.2041], ["Sr", "3a", 0, 0, 0.4094], ["V", "3a", 0, 0, 0.6121], ["V", "3a", 0, 0, 0.7957], ["O", "3a", 0, 0, 0.5304], ["O", "3a", 0, 0, 0.8766], ["O", "9b", 0.1628, 0.8372, 0.7687], ["O", "9b", 0.1714, 0.8286, 0.3075]], "relaxed_in": "r²SCAN", "starting_structure": "a calculated one from the Materials Project"}, "values": {"stable_charges": null, "transition_levels": null, "formation_energy_with_fermi_level_at_valence_band_top_eV": null, "formation_energy_with_fermi_level_in_mid_gap_eV": null}, "ground_state": {"method": "r²SCAN", "program": "our DFT code", "energy_above_hull_meV_per_atom": 9, "magnetic_order": "none"}, "notes_on_the_results": {"notes": ["Charges from +2 to −2 were calculated, in a supercell of 52 atoms whose images lie 9.6 Å apart. There, at one mean-value k-point, away from Γ, VASP relaxed 17 defect structures with PBEsol, and then, with r²SCAN, the best at each charge that the defect held. A relaxation stops, often at its first step in the second functional, once it is predicted to gain under 4 meV more in the first or 8 meV in the second, and that gain is counted. One that runs out of steps may have up to 50 meV left. The size correction (after Kumagai and Oba) uses a static permittivity of 10 to 24 by axis. Of two sites it is on the one that is lowest at a charge of −2, by 1.52 eV in PBEsol. Its other charges were started only there, and on another site its levels may differ.", "The band edges are HSE06's, by our DFT code, 5.3 eV apart. Aligned by the mean electrostatic potential, HSE06's valence-band top lies 0.71 eV below r²SCAN's, and its conduction-band bottom 0.54 eV above r²SCAN's, whose gap is 4.10 eV with the supercell's settings. Unless it is said below, a deep level stays put while those edges move, so its depth changes by that edge's shift.", "The defect's levels aren't settled, since at a charge of 0 the whole cell rearranged. Started from the same rearrangement, the perfect supercell falls by 0.31 eV in PBEsol, so at the search's rough settings the crystal itself isn't stable.", "The study goes on without counting those runs of the defect, so none of the numbers below is settled. That leaves no calculated state at a charge of 0, though one there may be stable. It may lie far lower, so any formation energy below may be far too high, and any charge beyond those that were calculated is a guess. As the Fermi level rises through the gap, the defect's charge goes from 0 to −1, then −2. (0/−1) isn't settled: at a charge of 0, a state that holds its hole may be missing. (−1/−2) isn't settled: at a charge of −1, not every starting structure settled in the search for a distortion that traps its hole. It isn't known whether the defect can turn positive.", "At a charge of −2, its 10 nearest O (at first 2.58 to 2.92 Å away) move about 0.1 Å outwards.", "Formation energy, not settled: 0.34 eV with the Fermi level in mid-gap (5.34 eV or less at the valence-band top and −5.01 eV at the conduction-band bottom), under the conditions of growth that favour the defect most, with a chemical potential, counted from the element at 0 K, of −6.25 eV for Ba, in equilibrium with O₂ gas at 1000 K and 1 bar, solid Ba₃V₂O₈ from the Materials Project and solid Ba₂V₂O₇ from the Materials Project. Under the conditions that favour it least, it costs 4.19 eV more. Where the energy is below zero, the defect would form until it had moved the Fermi level. These energies put the crystal 9 meV per atom above its competing phases of other formulas, which is within the functional's error, so it is taken as level with them, which narrows the chemical potentials' range or fixes them.", "At a charge of +2 and 0 at least one starting structure didn't settle, or rearranged the whole cell, and is left out. At a charge of 0 or above, the vacancy's holes can bond the anions around it in many ways. So further starting structures brought those anions together, or moved one towards the empty site. The most promising new structures, if any, were also relaxed in r²SCAN, and count where it finds them clearly lower. A still lower one isn't ruled out.", "These further numbers aren't settled. A state at a charge of 0 isn't counted, since the whole cell rearranged. If it is counted, then by r²SCAN's own states, at 0 and −2, (0/−2) lies 1.42 eV above the valence-band top. A rearranged cell's energy may include the 0.31 eV that the perfect supercell gains too. At a charge of −1 the search for a trapped hole found one that is bound by 1.72 eV, but without the hole that structure relaxes in PBEsol to 0.69 eV below the counted one at −2. The distortion that traps the hole costs 0.57 eV, so that its light would peak at 3.06 eV. With a calculated band mass of 2.4 free-electron masses, a hydrogen-like model would bind the hole at a charge of −1 by roughly 0.4 eV, though it doesn't hold for so tight an orbit."], "on_the_method": {"known_error": "This sort of defect wasn't checked systematically, but donors' levels deeper than 0.1 eV were 0.4 eV from measured ones on average, and anion vacancies' 0.6 eV; formation energies were 0.5 eV off for Schottky and Frenkel pairs, nearly all in halides, and a like calculation of neutral oxygen vacancies was 0.8 eV off."}}, "run_times": {"this_property": ["Our DFT code, r²SCAN single point (13 atoms, 4×4×4 k-mesh): 11 s on 4 vCPUs (Intel Xeon).", "Our DFT code, HSE06 single point with band energies (13 atoms, 36 k-points, bands at 3 k-points): 29 s on 16 vCPUs (AMD EPYC).", "Our DFT code, r²SCAN single point with band energies (13 atoms, 108 k-points, bands at 4 k-points): 12 s on 4 vCPUs (Intel Xeon).", "Our DFT code, r²SCAN DFPT Γ-point phonons, permittivity and Born charges with their ground state (13 atoms, 4×4×4 k-mesh, further k-points of its own for the field's response): 22 s on 16 vCPUs (AMD EPYC).", "pydefect, finite-size charge corrections, 15 runs: 1 to 4 s each on 4 vCPUs (AMD EPYC), summing to 35 s.", "Its runs, timed or not, include those on the perfect crystal, and any on an element, but not those behind its hull of competing phases."]}}